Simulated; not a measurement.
{"formula": "TiFe2P2", "space_group": "P-3m1", "property": "orbital make-up of the electronic states", "method": {"name": "r²SCAN, with Löwdin's projections of the states", "program": "our DFT code", "known_error": "In our tests on 61 crystals, our DFT code and VASP agreed within 0.05 eV on a centre and 1 point on a share nine times in ten, but another choice of orbitals often changes a share by 10 to 60% of itself, and typically moves a centre by 0.1 eV, or by 0.3 for an early metal's d and 0.7 for a metal's p."}, "notes": ["Our DFT code projects the states on free atoms' orbitals, made orthogonal by Löwdin's method, and our own script averages over energy, so counts and shares are approximate.", "A shell's centre is the mean energy of the middle 80% of its filled states, over all its element's atoms, and its marks are the means around their 10% and 90% points. Its count includes its share of the bonds, so a formally empty shell has one too.", "Energies are from the Fermi level, and states are counted down to −12 eV, or −17 for Ti 3d and P 3p. A shell may have gaps between its marks, so its centre is a mean and needn't be a level. Weight in a distant band can pull a mark far out, and the centre too.", "Densities of states are of both spins, and are converged to about 5%, except beside narrow peaks and in dips. Those at the Fermi level are averaged over about 0.1 eV, so beside a steep edge they take in its tail.", "The rest of the states lies in shells that aren't named, such as most elements' outer s, or in no orbital, as between the atoms. Most metals' empty p shells aren't projected on, so their neighbours' counts and shares take in part of that weight.", "The remaining notes are on the crystal's structure and ground state.", "r²SCAN puts the magnetic metals Cr, Fe and Co too low in energy beside many of their compounds, so one that has been made can seem unstable, most of all where that element is among its competing phases.", "r²SCAN can give a metal moments that are too large, or that the real one lacks, and can choose the wrong order."], "caution": "The crystal's structure or ground state is in some doubt; see the notes after the results.", "structure": {"cell": {"a": 3.704, "c": 5.725}, "sites": [["Ti", "1a", 0, 0, 0], ["Fe", "2d", "1/3", "2/3", 0.3478], ["P", "2d", "1/3", "2/3", 0.7448]], "relaxed_in": "r²SCAN", "starting_structure": "a guess, made by putting other elements into a known structure and scaling its cell"}, "values": {"filled_shells": {"Ti 3d": {"electrons_per_atom": 3.0, "centre_eV": -2.63, "lower_mark_eV": -6.7, "upper_mark_eV": -0.5}, "Fe 3d": {"electrons_per_atom": 6.9, "centre_eV": -2.64, "lower_mark_eV": -5.2, "upper_mark_eV": -0.7}, "P 3p": {"electrons_per_atom": 3.9, "centre_eV": -4.88, "lower_mark_eV": -6.6, "upper_mark_eV": -2.4}}, "states_at_the_fermi_level_per_eV_per_atom": 0.65, "mean_states_per_eV_per_atom_in_ranges_from_the_fermi_level": {"−1.5 to 0 eV": 0.7, "−0.3 to 0 eV": 0.52, "0 to 0.3 eV": 0.94, "0 to 1.5 eV": 0.89}, "shares_at_the_fermi_level_percent": {"Fe 3d": 62, "Ti 3d": 24, "P 3p": 7, "the rest": 7}, "states_at_the_fermi_level_per_eV_per_atom_of_its_element": {"Ti 3d": 0.79, "Fe 3d": 1.0, "P 3p": 0.11}}, "ground_state": {"method": "r²SCAN", "program": "our DFT code", "energy_above_hull_meV_per_atom": 139, "magnetic_order": "antiferromagnetic"}, "notes_on_the_results": {"notes": ["Within 1.5 eV of the Fermi level the density of states, per eV and atom and averaged over about 0.1 eV, is highest (1.11) at +0.25 eV. Within 1.5 eV of the Fermi level it is lowest (0.47) at −0.25 eV.", "The remaining notes are on the crystal's structure and ground state.", "In its magnetic order, a distortion strains the crystal by up to 0.3%, which is averaged out in the structure that is given."]}, "run_times": {"this_property": ["Our DFT code, r²SCAN single point with density of states (10 atoms, 360 k-points, 2,160-point k-mesh for the density of states, spin-polarised): 82 s on 16 vCPUs (AMD EPYC)."]}}